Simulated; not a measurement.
{"material": "AuAl₂ on InP(001)", "family": "semiconductors under one contact", "design": {"semiconductor": "InP", "face": "(001)", "contact": "AuAl2"}, "name": "AuAl₂ on InP(001)", "semiconductor": "InP", "semiconductor_face": "(001)", "contact": "AuAl2", "contact_structure": "fluorite type", "contact_space_group": "Fm-3m", "spin": "none, so any magnetic order is left out", "terminating_element": null, "segregated_element": null, "method": "Periodic cells of alternating semiconductor and contact, each with two interfaces and its own orientation of the contact, which takes the strain. The learned potential PET-MAD chose each cell's endings and arrangement. Our DFT code then relaxed all but the semiconductor's middle in r²SCAN (PAW, 480 eV). A barrier joins r²SCAN's Fermi level to the bulk's HSE06 band edges through the electrostatic potential in that middle, with spin–orbit coupling in the valence edge. It and the interface energy are means of the cell's two interfaces. The interface energy is against the bulk semiconductor and the strained contact, whose strain energy is the learned potential's, at the chemical potentials given, which are in the middle of any range that is left free, and against the pure element for any added atoms. That with no reservoir has each cell at the potentials that favour it least, of those that the two crystals allow. A relaxation has settled once its forces are under 0.12 eV/Å and the next step promises under 0.03 eV, or once they are under 0.35 eV/Å and two steps have gained under 0.03 eV.", "check_against_measurements": {"summary": "The calculated electron barriers were compared with 84 published values, for cleanly laid metals and a few silicides on 16 semiconductors, and their difference between two semiconductors under one contact was 0.42 eV off (root mean square), or 0.38 eV without two partly finished cases. Diamond, SiC, GaN and ZnO were then set aside, as their barriers had been 0.6 to 1.2 eV off in separate checks of changing the contact, and on the other eleven it was 0.30 eV off, against 0.58 eV for predicting none, with barriers that were 0.16 eV too low on average, and nearly 0.4 eV on ZnS, ZnTe and CdTe. The difference between two contacts on one III–V crystal was worse than predicting none, and so was that between two nitrides or other such compounds on Si or Ge. On Ge, counting a later comparison, six of the seven contacts that were calculated under 0.35 eV measure 0.49 to 0.60. The ordered alloys, InAs, GaSb, AlSb, AlP, BP, BAs, BeTe, CdSe, the polar faces of CdS, compound contacts on any of these but Si and Ge, hole barriers, interface energies and the effect of changing the face are unchecked.", "properties": {"electron barrier": {"bar": "missed, with an error in a change of 0.42 eV, against a bar of 0.40 and 1.50 for predicting no change, once two partly finished cases are counted", "least_change_taken_as_resolved": "0.45 eV"}}, "failed": {"a barrier's change between two contacts on one III–V crystal": "an error in a change of 0.22 eV, against a bar of 0.40 and 0.17 for predicting no change", "a barrier's change between two nitrides or other such compounds on Si or Ge": "an error in a change of 0.36 eV, against a bar of 0.40 and 0.26 for predicting no change"}}, "notes": ["every interface is clean and at 0 K; the search lets the outer 3 to 4 Å of each crystal mix, which for a reactive metal can take up most or all of the contact, as that may be only 11 Å thick", "the search is short and can miss the lowest arrangement, and the barriers have no image lowering or band bending", "the k-mesh is shifted to leave out the zone's centre, so states at a band's very edge aren't sampled; a negative barrier means that the Fermi level lies in the band, and its size is rough", "VASP supplied the band edges' small steps from the k-mesh to the true extrema, and the spin–orbit shift"], "caution": "Some of these results are doubtful; see the notes after them.", "electron_barrier_eV": 0.4, "hole_barrier_eV": 0.94, "hse06_band_gap_eV": 1.34, "interface_energy_J_per_m2": 0.7, "interface_energy_with_no_reservoir_J_per_m2": 1.09, "values_are": "means over the cells", "cells_without_a_result": 0, "barrier_standard_error_eV": 0.33, "barrier_standard_error_is": "from these cells' scatter", "chemical_potentials_against_the_elements_eV": {"In": -0.38, "P": -0.38, "Au": -0.73, "Al": -0.36}, "cells": [{"contact_face": "(100)", "contact_strains_percent": [-1.8, -1.8], "area_angstrom2": 87.1, "formula": "Al49Au20In40P45", "electron_barrier_eV": 0.73, "hole_barrier_eV": 0.6, "interface_energy_J_per_m2": 0.71, "rough_electron_barriers_at_the_semiconductors_upper_and_lower_faces_from_the_field_in_its_middle_eV": [0.82, 0.65], "k_mesh": [4, 4, 1], "largest_force_eV_per_angstrom": 0.04, "relaxation_settled": true, "thickest_mixed_layer_angstrom": 0.0, "contact_atoms": 69, "contact_atoms_over_3.6_angstrom_from_the_semiconductors": 50, "structure_from_the_learned_potential": {"lattice_angstrom": [[4.174, 8.349, 0.0], [-8.349, 4.174, 0.0], [-3.474, 1.663, 39.645]], "species": ["Al", "Al", "Al", "Al", "Al", "Al", "Al", "Al", "Al", "Al", "Au", "Au", "Au", "Au", "Au", "Al", "Al", "Al", "Al", "Al", "Al", "Al", "Al", "Al", "P", "P", "P", "P", "P", "In", "In", "In", "In", "In", "P", "P", "P", "P", "P", "In", "In", "In", "In", "In", "P", "P", "P", "P", "P", "In", "In", "In", "In", "In", "P", "P", "P", "P", "P", "In", "In", "In", "In", "In", "P", "P", "P", "P", "P", "In", "In", "In", "In", "In", "P", "P", "P", "P", "P", "In", "In", "In", "In", "In", "P", "P", "P", "P", "P", "In", "In", "In", "In", "In", "P", "P", "P", "P", "P", "In", "In", "In", "In", "In", "P", "P", "P", "P", "P", "Al", "Al", "Al", "Al", "Al", "Al", "Al", "Al", "Al", "Al", "Au", "Au", "Au", "Au", "Au", "Al", "Al", "Al", "Al", "Al", "Al", "Al", "Al", "Al", "Al", "Au", "Au", "Au", "Au", "Au", "Al", "Al", "Al", "Al", "Al", "Al", "Al", "Al", "Al", "Al", "Au", "Au", "Au", "Au", "Au"], "cartesian_positions_angstrom": [[-3.569, 9.226, -16.7], [-6.964, 6.705, -16.659], [-1.573, 2.91, -16.694], [-4.017, 6.242, -16.669], [1.83, 5.474, -16.674], [-1.111, 5.834, -16.624], [-4.511, 3.307, -16.657], [-0.689, 8.796, -16.614], [-7.404, 3.762, -16.609], [2.217, 8.372, -16.708], [-5.219, 7.997, -15.151], [-0.365, 1.249, -15.139], [0.626, 7.166, -15.127], [-2.832, 4.492, -15.065], [-1.98, 10.443, -14.998], [-7.034, 6.801, -13.826], [-1.016, 5.779, -13.79], [-4.083, 6.243, -13.712], [1.951, 5.596, -13.639], [-7.582, 3.801, -13.579], [-0.608, 8.711, -13.558], [-3.545, 9.068, -13.545], [-4.57, 3.44, -13.52], [-1.512, 2.853, -13.552], [0.253, 4.27, -12.426], [-2.327, 7.252, -12.399], [-5.883, 5.245, -12.406], [-4.534, 10.631, -12.024], [0.223, 10.226, -11.866], [-1.666, 2.032, -10.369], [-2.055, 10.411, -10.406], [1.639, 6.31, -10.234], [-7.05, 6.141, -10.218], [-1.286, 6.392, -10.158], [-2.053, 4.204, -8.994], [-6.28, 8.282, -8.957], [-6.311, 4.102, -8.833], [2.102, 8.38, -8.782], [-2.066, 8.409, -8.792], [0.015, 8.434, -7.309], [-4.137, 4.21, -7.476], [-4.219, 8.299, -7.427], [-0.005, -0.075, -7.307], [-0.008, 4.166, -7.4], [-4.162, 2.176, -5.893], [-4.174, 6.242, -5.923], [-4.185, 10.356, -5.885], [0.002, 2.078, -5.91], [0.001, 6.269, -5.92], [2.087, 6.262, -4.428], [-2.087, 2.087, -4.428], [-2.087, 6.262, -4.428], [-2.087, 10.436, -4.428], [-6.262, 6.262, -4.428], [2.087, 8.349, -2.952], [-2.087, 4.174, -2.952], [-2.087, 8.349, -2.952], [-6.262, 4.174, -2.952], [2.087, 4.174, -2.952], [-4.174, 8.349, -1.476], [0.0, 0.0, -1.476], [0.0, 4.174, -1.476], [0.0, 8.349, -1.476], [-4.174, 4.174, -1.476], [-4.174, 10.436, 0.0], [0.0, 2.087, 0.0], [0.0, 6.262, 0.0], [-4.174, 2.087, 0.0], [-4.174, 6.262, 0.0], [-2.087, 6.262, 1.476], [-2.087, 10.436, 1.476], [-6.262, 6.262, 1.476], [2.087, 6.262, 1.476], [-2.087, 2.087, 1.476], [-2.087, 8.349, 2.952], [-6.262, 4.174, 2.952], [2.087, 4.174, 2.952], [2.087, 8.349, 2.952], [-2.087, 4.174, 2.952], [0.0, 4.174, 4.428], [0.0, 8.349, 4.428], [-4.174, 4.174, 4.428], [-4.174, 8.349, 4.428], [0.0, 0.0, 4.428], [0.086, 6.25, 5.882], [-4.261, 2.097, 5.881], [-4.174, 6.261, 5.915], [-4.174, 10.435, 5.925], [0.001, 2.087, 5.915], [-6.262, 6.264, 7.418], [2.123, 6.248, 7.457], [-2.169, 2.068, 7.297], [-2.006, 6.284, 7.301], [-2.125, 10.449, 7.459], [-2.088, 4.174, 8.739], [1.96, 8.388, 8.824], [-1.956, 8.313, 8.828], [-6.317, 4.182, 8.99], [-6.209, 8.343, 8.992], [-0.172, 0.72, 10.173], [-4.002, 7.634, 10.175], [-4.11, 4.726, 10.22], [-0.071, 3.628, 10.225], [0.005, 8.354, 10.652], [-3.802, 3.042, 12.348], [-0.382, 5.306, 12.351], [3.061, 7.966, 12.444], [-3.068, 8.738, 12.445], [-6.267, 6.265, 12.532], [-1.271, 10.045, 13.662], [1.269, 6.656, 13.66], [-1.691, 7.084, 13.67], [-2.483, 1.272, 13.675], [-2.09, 4.174, 13.763], [-5.006, 4.623, 13.837], [-4.174, 10.44, 13.833], [0.831, 3.731, 13.842], [-4.638, 7.505, 13.871], [-7.89, 5.022, 13.874], [0.0, 8.351, 15.099], [-3.285, 5.85, 15.256], [-0.888, 2.504, 15.261], [-2.467, 11.65, 15.272], [2.472, 5.054, 15.27], [-1.632, 7.112, 16.786], [1.632, 9.587, 16.787], [-1.224, 9.985, 16.793], [1.221, 6.717, 16.791], [-4.59, 7.524, 16.797], [-7.936, 5.006, 16.798], [-4.992, 4.599, 16.811], [0.814, 3.762, 16.811], [-2.086, 4.181, 16.843], [-4.171, 10.434, 16.83], [2.907, 7.939, 18.332], [-3.765, 2.919, 18.353], [-6.266, 6.27, 18.333], [-0.407, 5.44, 18.364], [-2.901, 8.751, 18.338], [-2.498, 1.265, 19.883], [-5.022, 4.6, 19.896], [0.839, 3.758, 19.911], [-1.662, 7.1, 19.908], [-4.185, 10.426, 19.861], [1.276, 6.671, 19.904], [-1.259, 10.021, 19.899], [-7.954, 5.028, 19.877], [-2.09, 4.18, 19.899], [-4.582, 7.507, 19.881], [-0.85, 2.504, 21.466], [-3.343, 5.852, 21.456], [-5.804, 9.166, 21.46], [0.029, 8.362, 21.414], [-6.726, 3.346, 21.4]]}, "structure_relaxed_in_r2scan": {"lattice_angstrom": [[4.174, 8.349, 0.0], [-8.349, 4.174, 0.0], [-3.474, 1.66, 39.607]], "species": ["Al", "Al", "Al", "Al", "Al", "Al", "Al", "Al", "Al", "Al", "Au", "Au", "Au", "Au", "Au", "Al", "Al", "Al", "Al", "Al", "Al", "Al", "Al", "Al", "P", "P", "P", "P", "P", "In", "In", "In", "In", "In", "P", "P", "P", "P", "P", "In", "In", "In", "In", "In", "P", "P", "P", "P", "P", "In", "In", "In", "In", "In", "P", "P", "P", "P", "P", "In", "In", "In", "In", "In", "P", "P", "P", "P", "P", "In", "In", "In", "In", "In", "P", "P", "P", "P", "P", "In", "In", "In", "In", "In", "P", "P", "P", "P", "P", "In", "In", "In", "In", "In", "P", "P", "P", "P", "P", "In", "In", "In", "In", "In", "P", "P", "P", "P", "P", "Al", "Al", "Al", "Al", "Al", "Al", "Al", "Al", "Al", "Al", "Au", "Au", "Au", "Au", "Au", "Al", "Al", "Al", "Al", "Al", "Al", "Al", "Al", "Al", "Al", "Au", "Au", "Au", "Au", "Au", "Al", "Al", "Al", "Al", "Al", "Al", "Al", "Al", "Al", "Al", "Au", "Au", "Au", "Au", "Au"], "cartesian_positions_angstrom": [[-3.589, 9.217, -16.681], [-6.961, 6.713, -16.669], [-1.569, 2.935, -16.707], [-4.027, 6.255, -16.667], [1.827, 5.464, -16.681], [-1.117, 5.845, -16.643], [-4.492, 3.334, -16.657], [-0.688, 8.804, -16.634], [-7.392, 3.749, -16.631], [2.224, 8.364, -16.729], [-5.248, 7.987, -15.152], [-0.35, 1.244, -15.158], [0.631, 7.165, -15.139], [-2.82, 4.547, -15.096], [-1.961, 10.443, -15.048], [-7.03, 6.78, -13.803], [-1.005, 5.803, -13.772], [-4.08, 6.255, -13.702], [1.952, 5.584, -13.641], [-7.537, 3.788, -13.594], [-0.623, 8.723, -13.564], [-3.536, 9.08, -13.58], [-4.558, 3.437, -13.556], [-1.49, 2.912, -13.651], [0.233, 4.246, -12.433], [-2.329, 7.268, -12.393], [-5.865, 5.228, -12.394], [-4.494, 10.64, -12.043], [0.218, 10.228, -11.873], [-1.66, 2.009, -10.332], [-2.033, 10.415, -10.373], [1.615, 6.312, -10.196], [-7.085, 6.141, -10.204], [-1.265, 6.386, -10.132], [-2.069, 4.205, -8.989], [-6.275, 8.273, -8.956], [-6.308, 4.108, -8.837], [2.101, 8.37, -8.756], [-2.074, 8.41, -8.796], [0.007, 8.436, -7.299], [-4.137, 4.212, -7.465], [-4.22, 8.297, -7.421], [0.003, -0.084, -7.297], [-0.009, 4.162, -7.403], [-4.165, 2.177, -5.89], [-4.176, 6.245, -5.922], [-4.186, 10.351, -5.883], [0.006, 2.075, -5.91], [-0.006, 6.266, -5.921], [2.087, 6.262, -4.428], [-2.087, 2.087, -4.428], [-2.087, 6.262, -4.428], [-2.087, 10.436, -4.428], [-6.262, 6.262, -4.428], [2.087, 8.349, -2.952], [-2.087, 4.174, -2.952], [-2.087, 8.349, -2.952], [-6.262, 4.174, -2.952], [2.087, 4.174, -2.952], [-4.174, 8.349, -1.476], [0.0, 0.0, -1.476], [0.0, 4.174, -1.476], [0.0, 8.349, -1.476], [-4.174, 4.174, -1.476], [-4.174, 10.436, 0.0], [0.0, 2.087, 0.0], [0.0, 6.262, 0.0], [-4.174, 2.087, 0.0], [-4.174, 6.262, 0.0], [-2.087, 6.262, 1.476], [-2.087, 10.436, 1.476], [-6.262, 6.262, 1.476], [2.087, 6.262, 1.476], [-2.087, 2.087, 1.476], [-2.087, 8.349, 2.952], [-6.262, 4.174, 2.952], [2.087, 4.174, 2.952], [2.087, 8.349, 2.952], [-2.087, 4.174, 2.952], [0.0, 4.174, 4.428], [0.0, 8.349, 4.428], [-4.174, 4.174, 4.428], [-4.174, 8.349, 4.428], [0.0, 0.0, 4.428], [0.087, 6.252, 5.877], [-4.262, 2.097, 5.877], [-4.175, 6.263, 5.916], [-4.175, 10.436, 5.922], [-0.001, 2.086, 5.916], [-6.263, 6.263, 7.422], [2.125, 6.246, 7.446], [-2.174, 2.07, 7.29], [-2.002, 6.282, 7.29], [-2.126, 10.455, 7.446], [-2.09, 4.176, 8.732], [1.949, 8.382, 8.816], [-1.951, 8.318, 8.816], [-6.322, 4.173, 8.991], [-6.206, 8.355, 8.99], [-0.184, 0.736, 10.148], [-3.994, 7.62, 10.147], [-4.109, 4.752, 10.196], [-0.071, 3.603, 10.195], [-0.001, 8.354, 10.616], [-3.802, 3.05, 12.383], [-0.382, 5.314, 12.38], [3.048, 7.965, 12.472], [-3.051, 8.737, 12.468], [-6.271, 6.262, 12.552], [-1.253, 10.043, 13.717], [1.25, 6.665, 13.716], [-1.692, 7.098, 13.729], [-2.487, 1.263, 13.731], [-2.088, 4.182, 13.81], [-5.008, 4.631, 13.868], [-4.172, 10.439, 13.858], [0.832, 3.736, 13.865], [-4.634, 7.506, 13.896], [-7.899, 5.026, 13.902], [0.0, 8.354, 15.167], [-3.298, 5.856, 15.283], [-0.878, 2.508, 15.287], [-2.476, 11.662, 15.296], [2.475, 5.046, 15.289], [-1.642, 7.115, 16.81], [1.648, 9.589, 16.807], [-1.231, 9.998, 16.816], [1.23, 6.704, 16.81], [-4.586, 7.524, 16.817], [-7.935, 5.013, 16.82], [-4.995, 4.602, 16.829], [0.817, 3.769, 16.826], [-2.089, 4.188, 16.844], [-4.183, 10.437, 16.833], [2.911, 7.939, 18.34], [-3.754, 2.918, 18.349], [-6.268, 6.276, 18.34], [-0.414, 5.442, 18.357], [-2.914, 8.765, 18.341], [-2.496, 1.27, 19.873], [-5.01, 4.602, 19.87], [0.832, 3.762, 19.901], [-1.668, 7.1, 19.883], [-4.185, 10.43, 19.863], [1.276, 6.659, 19.89], [-1.256, 10.021, 19.888], [-7.95, 5.04, 19.882], [-2.084, 4.184, 19.887], [-4.594, 7.519, 19.878], [-0.853, 2.51, 21.447], [-3.344, 5.857, 21.416], [-5.822, 9.178, 21.447], [0.023, 8.347, 21.388], [-6.705, 3.353, 21.38]]}}, {"contact_face": "(100)", "contact_strains_percent": [-1.8, -1.8], "area_angstrom2": 69.7, "formula": "Al35Au16In32P36", "electron_barrier_eV": 0.07, "hole_barrier_eV": 1.27, "interface_energy_J_per_m2": 0.7, "k_mesh": [4, 4, 1], "largest_force_eV_per_angstrom": 0.046, "relaxation_settled": true, "thickest_mixed_layer_angstrom": 0.0, "contact_atoms": 51, "contact_atoms_over_3.6_angstrom_from_the_semiconductors": 41, "structure_from_the_learned_potential": {"lattice_angstrom": [[8.349, 0.0, 0.0], [0.0, 8.349, 0.0], [-2.081, 2.074, 38.674]], "species": ["Al", "Al", "Al", "Al", "Al", "Al", "Al", "Al", "Al", "Au", "Au", "Au", "Au", "Al", "Al", "Al", "Al", "Al", "P", "P", "P", "P", "In", "In", "In", "In", "P", "P", "P", "P", "In", "In", "In", "In", "P", "P", "P", "P", "In", "In", "In", "In", "P", "P", "P", "P", "In", "In", "In", "In", "P", "P", "P", "P", "In", "In", "In", "In", "P", "P", "P", "P", "In", "In", "In", "In", "P", "P", "P", "P", "In", "In", "In", "In", "P", "P", "P", "P", "In", "In", "In", "In", "P", "P", "P", "P", "Al", "Al", "Al", "Al", "Al", "Au", "Au", "Au", "Au", "Al", "Al", "Al", "Al", "Al", "Al", "Al", "Al", "Au", "Au", "Au", "Au", "Al", "Al", "Al", "Al", "Al", "Al", "Al", "Al", "Au", "Au", "Au", "Au"], "cartesian_positions_angstrom": [[6.263, 4.192, -17.717], [2.082, 2.115, -16.301], [4.176, 8.369, -16.215], [-0.009, 8.37, -16.215], [0.116, 4.213, -16.12], [4.061, 4.212, -16.124], [6.253, 6.382, -16.093], [2.082, 6.294, -16.171], [6.255, 1.99, -16.113], [6.262, 4.173, -14.791], [6.259, 8.371, -14.623], [2.09, 4.209, -14.583], [2.083, 0.052, -14.724], [2.086, 2.088, -13.312], [4.296, 4.218, -13.199], [8.228, 4.222, -13.199], [4.195, 8.264, -13.21], [8.322, 8.27, -13.208], [4.136, 2.075, -11.872], [0.036, 2.08, -11.872], [8.35, 6.247, -11.869], [4.174, 6.243, -11.869], [2.086, 6.246, -10.398], [6.261, 6.271, -10.402], [6.26, 2.077, -10.326], [2.084, 2.096, -10.206], [6.263, 4.19, -8.893], [6.263, 8.329, -8.879], [2.088, 8.304, -8.856], [2.088, 4.214, -8.833], [4.188, 4.177, -7.376], [4.178, 8.346, -7.38], [-0.014, 4.176, -7.376], [-0.004, 8.346, -7.379], [4.182, 6.261, -5.914], [4.177, 2.085, -5.919], [-0.005, 6.261, -5.914], [-0.0, 2.084, -5.918], [6.262, 2.087, -4.428], [6.262, 6.262, -4.428], [2.087, 2.087, -4.428], [2.087, 6.262, -4.428], [6.262, 4.174, -2.952], [6.262, 0.0, -2.952], [2.087, 4.174, -2.952], [2.087, 0.0, -2.952], [0.0, 8.349, -1.476], [0.0, 4.174, -1.476], [4.174, 8.349, -1.476], [4.174, 4.174, -1.476], [0.0, 2.087, 0.0], [0.0, 6.262, 0.0], [4.174, 2.087, 0.0], [4.174, 6.262, 0.0], [2.087, 6.262, 1.476], [2.087, 2.087, 1.476], [6.262, 6.262, 1.476], [6.262, 2.087, 1.476], [2.087, 0.0, 2.952], [2.087, 4.174, 2.952], [6.262, 0.0, 2.952], [6.262, 4.174, 2.952], [4.174, 4.174, 4.428], [4.174, 8.349, 4.428], [0.0, 4.174, 4.428], [0.0, 0.0, 4.428], [4.176, 6.267, 5.91], [4.175, 2.08, 5.91], [0.0, 6.262, 5.922], [0.0, 2.085, 5.921], [6.256, 2.079, 7.376], [6.256, 6.273, 7.377], [2.093, 2.078, 7.376], [2.093, 6.274, 7.376], [2.129, 4.175, 8.841], [6.221, 4.174, 8.841], [6.241, 8.35, 8.889], [2.103, 8.349, 8.889], [0.001, 4.176, 10.202], [8.346, 0.002, 10.328], [4.17, 8.35, 10.409], [4.174, 4.174, 10.395], [4.174, 2.092, 11.878], [4.173, 6.255, 11.876], [-0.001, 2.127, 11.876], [8.349, 6.227, 11.873], [6.2, 2.034, 13.209], [2.145, 2.041, 13.206], [6.198, 6.328, 13.205], [2.148, 6.328, 13.205], [8.348, 4.182, 13.304], [6.279, 4.176, 14.668], [2.069, 4.179, 14.67], [2.062, 0.011, 14.708], [6.295, 0.008, 14.711], [4.174, 4.18, 16.134], [4.175, 0.006, 16.145], [8.35, 0.039, 16.22], [6.254, 6.255, 16.164], [6.276, 2.103, 16.192], [2.098, 6.259, 16.165], [2.074, 2.103, 16.192], [8.346, 4.162, 16.274], [8.352, 6.282, 17.727], [8.351, 2.096, 17.83], [4.176, 6.272, 17.74], [4.177, 2.088, 17.72], [8.349, 0.005, 19.36], [8.35, 4.196, 19.336], [4.175, 0.063, 19.237], [4.176, 4.128, 19.212], [2.035, 6.283, 19.227], [2.102, 2.093, 19.342], [6.318, 6.284, 19.222], [6.249, 2.093, 19.345], [6.227, 4.224, 20.869], [6.237, -0.021, 20.888], [2.123, 4.221, 20.868], [2.111, -0.017, 20.887]]}, "structure_relaxed_in_r2scan": {"lattice_angstrom": [[8.349, 0.0, 0.0], [0.0, 8.349, 0.0], [-2.081, 2.052, 38.739]], "species": ["Al", "Al", "Al", "Al", "Al", "Al", "Al", "Al", "Al", "Au", "Au", "Au", "Au", "Al", "Al", "Al", "Al", "Al", "P", "P", "P", "P", "In", "In", "In", "In", "P", "P", "P", "P", "In", "In", "In", "In", "P", "P", "P", "P", "In", "In", "In", "In", "P", "P", "P", "P", "In", "In", "In", "In", "P", "P", "P", "P", "In", "In", "In", "In", "P", "P", "P", "P", "In", "In", "In", "In", "P", "P", "P", "P", "In", "In", "In", "In", "P", "P", "P", "P", "In", "In", "In", "In", "P", "P", "P", "P", "Al", "Al", "Al", "Al", "Al", "Au", "Au", "Au", "Au", "Al", "Al", "Al", "Al", "Al", "Al", "Al", "Al", "Au", "Au", "Au", "Au", "Al", "Al", "Al", "Al", "Al", "Al", "Al", "Al", "Au", "Au", "Au", "Au"], "cartesian_positions_angstrom": [[6.262, 4.201, -17.743], [2.085, 2.118, -16.365], [4.187, 8.383, -16.273], [-0.016, 8.384, -16.273], [0.11, 4.224, -16.148], [4.064, 4.223, -16.149], [6.259, 6.392, -16.067], [2.085, 6.294, -16.193], [6.258, 2.005, -16.113], [6.262, 4.183, -14.787], [6.26, 8.387, -14.655], [2.088, 4.15, -14.639], [2.086, 0.078, -14.773], [2.087, 2.07, -13.294], [4.259, 4.213, -13.218], [8.264, 4.214, -13.218], [4.197, 8.268, -13.237], [8.324, 8.27, -13.237], [4.163, 2.078, -11.868], [0.011, 2.079, -11.868], [8.359, 6.244, -11.876], [4.164, 6.242, -11.876], [2.087, 6.237, -10.407], [6.262, 6.265, -10.422], [6.262, 2.07, -10.285], [2.087, 2.104, -10.212], [6.262, 4.197, -8.878], [6.262, 8.312, -8.864], [2.087, 8.303, -8.862], [2.087, 4.217, -8.823], [4.189, 4.176, -7.377], [4.174, 8.341, -7.384], [-0.014, 4.176, -7.377], [0.001, 8.341, -7.384], [4.178, 6.261, -5.899], [4.176, 2.083, -5.908], [-0.004, 6.261, -5.899], [-0.001, 2.083, -5.908], [6.262, 2.087, -4.428], [6.262, 6.262, -4.428], [2.087, 2.087, -4.428], [2.087, 6.262, -4.428], [6.262, 4.174, -2.952], [6.262, 0.0, -2.952], [2.087, 4.174, -2.952], [2.087, 0.0, -2.952], [0.0, 8.349, -1.476], [0.0, 4.174, -1.476], [4.174, 8.349, -1.476], [4.174, 4.174, -1.476], [0.0, 2.087, 0.0], [0.0, 6.262, 0.0], [4.174, 2.087, 0.0], [4.174, 6.262, 0.0], [2.087, 6.262, 1.476], [2.087, 2.087, 1.476], [6.262, 6.262, 1.476], [6.262, 2.087, 1.476], [2.087, 0.0, 2.952], [2.087, 4.174, 2.952], [6.262, 0.0, 2.952], [6.262, 4.174, 2.952], [4.174, 4.174, 4.428], [4.174, 8.349, 4.428], [0.0, 4.174, 4.428], [0.0, 0.0, 4.428], [4.175, 6.266, 5.896], [4.175, 2.084, 5.896], [0.0, 6.264, 5.906], [0.0, 2.086, 5.906], [6.256, 2.082, 7.378], [6.256, 6.271, 7.378], [2.093, 2.081, 7.378], [2.094, 6.271, 7.378], [2.135, 4.176, 8.836], [6.216, 4.177, 8.836], [6.229, 8.351, 8.868], [2.121, 8.351, 8.868], [0.002, 4.18, 10.198], [8.35, 0.002, 10.274], [4.175, 8.35, 10.425], [4.176, 4.179, 10.402], [4.175, 2.104, 11.873], [4.176, 6.251, 11.878], [0.001, 2.102, 11.854], [8.351, 6.256, 11.857], [6.207, 2.034, 13.218], [2.142, 2.033, 13.217], [6.208, 6.332, 13.222], [2.144, 6.333, 13.222], [8.351, 4.178, 13.268], [6.325, 4.172, 14.701], [2.03, 4.171, 14.7], [2.056, 0.016, 14.738], [6.299, 0.016, 14.737], [4.177, 4.172, 16.105], [4.178, 0.022, 16.118], [8.352, 0.038, 16.223], [6.271, 6.26, 16.202], [6.28, 2.102, 16.257], [2.086, 6.258, 16.202], [2.076, 2.102, 16.256], [8.352, 4.159, 16.318], [8.353, 6.284, 17.756], [8.353, 2.093, 17.858], [4.178, 6.273, 17.697], [4.178, 2.094, 17.736], [8.353, 0.0, 19.406], [8.353, 4.204, 19.381], [4.179, 0.054, 19.236], [4.178, 4.132, 19.22], [2.059, 6.283, 19.234], [2.113, 2.09, 19.373], [6.298, 6.284, 19.232], [6.243, 2.091, 19.374], [6.215, 4.228, 20.899], [6.221, -0.031, 20.926], [2.142, 4.227, 20.899], [2.136, -0.031, 20.926]]}}], "notes_on_the_results": {"notes": ["in cells 1 and 2 the two interfaces together are rich in the semiconductor's anions, as the search could choose among a face's endings and add atoms; a real contact with fewer to draw on could have another barrier", "at electron barriers under 0.09 eV the Fermi level is inside r²SCAN's own conduction band, whose electrons may hold the barrier up", "the search could add or remove atoms at the chemical potentials given, as if from a reservoir, and the interface energy includes what that gained; had the two crystals been their only source, with pure elements left over, the same cells would give 1.09 J/m², or less if those elements reacted in turn"]}, "run_times": ["structure search with the learned potential PET-MAD, 2 runs (119 to 154 atoms): 607 to 662 s each on 16 vCPUs (AMD EPYC, Intel Xeon).", "r²SCAN relaxation in our DFT code, 2 runs (119 to 154 atoms): 89 to 295 s each on 16 vCPUs (AMD EPYC, Intel Xeon).", "r²SCAN single point in our DFT code (154 atoms): 1,280 s on 16 vCPUs (Intel Xeon).", "r²SCAN single point in our DFT code (119 atoms): 379 s on 16 vCPUs (Intel Xeon)."]}